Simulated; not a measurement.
{"title": "Diffusion of Os through HfN, by N vacancies", "series": ["Guests in HfN, on the N site", "Os in conducting nitrides, on a non-metal's site"], "method": "Plane-wave PAW DFT in our DFT code, in a neutral periodic cell of the ideal crystal, of fixed size, at 0 K, with no zero-point energy or spin–orbit coupling. The learned potential PET-OMat-S 1.0 proposed starting structures, and gives none of the values. r²SCAN relaxed them with quicker settings: a 2×2×2 k-mesh, a smearing of 0.2 eV, coarser grids, larger cores for a host's late metals, and plane waves that fade out around 390 eV. r²SCAN's energies are single points at those structures, on a 6×6×6 mesh (interpolated from a coarser one) with that cutoff at 570 eV and a search for lower electronic and magnetic states, and are extrapolated from a smearing of 0.1 eV to none. PBEsol, RPBE and optB86b-vdW gave single points on the coarse mesh, with spin only where r²SCAN has moments and with those structures stretched to each one's own lattice, and take r²SCAN's correction for the mesh.", "search": "The potential found 5 forms and tried 53 paths between them. r²SCAN then made 6 relaxations, screened the saddles that could matter by single points, and made 5 climbing-image elastic bands, from bent starts. No saddle's vibrations were calculated. The search allows one vacancy, within 5.8 Å of the guest, and at most one host atom on a wrong site, so it leaves out clusters of vacancies. This is diffusion through the perfect lattice, while in a real film grain boundaries are often much faster.", "definitions": "The migration barrier is the highest saddle of the lowest path found on which the guest can travel without end, over the defect's lowest form. The pair has to travel as a whole, so the vacancy must also get round the guest, or leave it and come back. A binding energy is positive where the two attract. The activation energies are the highest saddle over the lone guest on its site, with and without the cost of making the vacancy, and hold at low temperature while few guests are paired. But where a vacancy costs less than the binding energy, most guests on these sites are paired in equilibrium, so the one with equilibrium vacancies counts from the pair, and equals the migration barrier. Clusters aren't allowed for. A guest that prefers another sort of site has to pay that difference too. A removed host atom goes to a reservoir at either of two limits. Each is where the host meets that pure element (hexagonal close-packed Hf; N₂ gas) or, if that comes first, where the other element's vacancies cost nothing. Each method has its own limits, which are named as in r²SCAN. These are outer bounds, which ignore antisites, the host's other compounds and any that the guest would form. A relaxation volume is by how much the defect would swell a free crystal, and directions are on the conventional cell's three axes.", "known_errors": "Against measurements, the main method's activation energies with equilibrium vacancies, taken at a pure element's chemical potential or midway between the two and not at these records' narrower limits, were 51% off on average (2.25 eV, and at worst 101% too high, for Mo in MoSi₂) for 10 cases in TiC, ZrC, NbC, NiAl, MoSi₂, TiSi₂, CoSi₂ and TiN, and 9 were too high. That misses our mark for the values. The other functionals erred alike. The cell's size and the search's limits explain a part. The rest, which wasn't tested, is probably that real samples are off stoichiometry, and diffuse by clusters of defects or along boundaries. So diffusion in a real film may be many decades faster. The barrier wasn't checked apart from the other terms. In tests, a final mesh 1.6 times as dense moved 9 barriers by 0.01 eV on average (0.4% of their size, and 0.03 eV at most), and 21 vacancies' formation energies by 0.03 eV on average (1.4% of their size, and 0.13 eV at most). Cells of twice the size moved 14 barriers by 0.09 eV on average (3.0% of their size, and 0.39 eV at most), and 12 vacancies' formation energies by 0.07 eV on average (2.3% of their size, and 0.29 eV at most). VASP in our DFT code's place moved 7 barriers by 0.01 eV on average (0.3% of their size, and 0.02 eV at most), and 4 vacancies' formation energies by 0.01 eV on average (0.3% of their size, and 0.02 eV at most). The search can miss a lower path or form. Of 53 routes that a test searched again, twice as hard and with other potentials, 4 ended with a saddle or a resting form over 0.1 eV lower, and 2 with one that much higher, by up to 23% of the barrier. Binding energies are less sure in proportion. The denser mesh moved 7 of them by 0.03 eV on average (9% of their size, and 0.06 eV at most), and the larger cells moved 10 by 0.04 eV (10%, and 0.14 eV at most).", "host": {"name": "HfN", "structure": "rock salt", "space_group": "Fm-3m (225)", "r²SCAN lattice constants, Å": [4.526, 4.526, 4.526], "r²SCAN bulk modulus, GPa": 282, "supercell": "128 sites, at least 12.8 Å from their images", "formation energy, eV per atom": {"r²SCAN": -1.88, "PBEsol": -1.88, "RPBE": -1.46, "optB86b-vdW": -1.88}, "r²SCAN mean Bader charges, e": {"Hf": 2.02, "N": -2.02}, "r²SCAN chemical potentials, in eV from the pure elements'": {"Hf-rich (where N vacancies cost nothing)": {"Hf": -0.43, "N": -3.33}, "N-rich (where Hf vacancies cost nothing)": {"Hf": -1.31, "N": -2.44}}}, "values": {"migration barrier, eV": {"r²SCAN": 3.21, "PBEsol": 3.22, "RPBE": 2.9, "optB86b-vdW": 3.22}, "vacancy's formation energy, eV": {"against pure N": {"r²SCAN": 3.33, "PBEsol": 3.4, "RPBE": 2.54, "optB86b-vdW": 3.44}, "Hf-rich (where N vacancies cost nothing)": {"r²SCAN": 0.0, "PBEsol": 0.0, "RPBE": 0.0, "optB86b-vdW": 0.0}, "N-rich (where Hf vacancies cost nothing)": {"r²SCAN": 0.88, "PBEsol": 1.9, "RPBE": 0.77, "optB86b-vdW": 1.66}}, "activation energy with equilibrium vacancies, eV": {"Hf-rich (where N vacancies cost nothing)": {"r²SCAN": 3.21, "PBEsol": 3.22, "RPBE": 2.9, "optB86b-vdW": 3.22}, "N-rich (where Hf vacancies cost nothing)": {"r²SCAN": 4.0, "PBEsol": 5.06, "RPBE": 3.59, "optB86b-vdW": 4.83}}, "binding energy of the lowest pair, eV": {"r²SCAN": 0.08, "PBEsol": 0.06, "RPBE": 0.07, "optB86b-vdW": 0.05}, "activation energy at a fixed concentration of vacancies, eV": {"r²SCAN": 3.12, "PBEsol": 3.16, "RPBE": 2.83, "optB86b-vdW": 3.17}, "r²SCAN binding energy of a pair 5.54 Å apart, partly with the quicker settings, eV": -0.06, "the path's highest hop that moves the guest": {"in which": "the guest moves 2.95 Å", "its top over the lowest pair, eV": {"r²SCAN": 2.2, "PBEsol": 2.16, "RPBE": 2.1, "optB86b-vdW": 2.18}}, "directions": "That barrier is for travel in all three dimensions.", "agreement": "r²SCAN, PBEsol, RPBE and optB86b-vdW put the migration barrier from 2.90 to 3.22 eV, a spread of 10% of r²SCAN's value."}, "rates": {"about": "Each is log₁₀ of a rate in s⁻¹, as ν exp(−E/kT) with that functional's energy. ν is 18 THz, the frequency in a sine-shaped well of the limiting hop's r²SCAN height, length and mass. That leaves out the entropy and the number of equivalent hops, which can add two or more decades, and an error of 0.1 eV is 0.75 decades at 400 °C.", "one pair's passages over the highest saddle": {"100 °C": {"r²SCAN": -30.0, "PBEsol": -30.2, "RPBE": -25.9, "optB86b-vdW": -30.3}, "400 °C": {"r²SCAN": -10.7, "PBEsol": -10.9, "RPBE": -8.5, "optB86b-vdW": -10.9}, "800 °C": {"r²SCAN": -1.8, "PBEsol": -1.9, "RPBE": -0.4, "optB86b-vdW": -1.9}}}, "the lowest form, in r²SCAN": {"form": "The guest is on a site of N, 0.12 Å from its centre. Empty site: N (3.1 Å from the guest).", "guest's nearest atoms' distances, Å": {"Hf": [2.41, 2.41, 2.42, 2.43, 2.47, 2.47]}, "guest's Bader charge, e": -2.26, "guest's Bader volume, Å³": 21.9, "guest's moment, μB": 0.0, "relaxation volume, Å³": 18.2, "atoms around the guest (x y z from it, Å)": "Hf 0.00 -0.14 2.41; Hf 0.00 2.41 -0.14; Hf -2.42 -0.10 -0.10; Hf 2.42 -0.10 -0.10; Hf 0.00 -2.47 -0.10; Hf 0.00 -0.10 -2.47; N -2.33 2.23 -0.11; N -2.33 -0.11 2.23; N 2.33 2.23 -0.11; N 2.33 -0.11 2.23; N 0.00 -2.40 2.24; N 0.00 2.24 -2.40; N 2.31 -0.09 -2.39; N 2.31 -2.39 -0.09; N -2.32 -0.09 -2.39; N -2.32 -2.39 -0.09; N 0.00 -2.39 -2.39"}, "the highest saddle, in r²SCAN": {"on a hop in which": "an atom of N moves 1.86 Å", "that atom's nearest atoms' distances, Å": {"Hf": [1.95, 1.98, 2.04]}, "guest's nearest atoms' distances, Å": {"Hf": [2.42, 2.42, 2.43, 2.45, 2.46, 2.49]}, "guest's Bader charge, e": -2.25, "guest's Bader volume, Å³": 22.2, "guest's moment, μB": 0.0, "relaxation volume, Å³": 25.3, "atoms around the guest (x y z from it, Å)": "Hf -0.26 -0.26 2.39; Hf 2.41 -0.07 -0.15; Hf -0.05 2.42 -0.17; Hf -2.44 -0.08 -0.11; Hf -0.06 -2.46 -0.11; Hf -0.06 -0.08 -2.49; N 1.43 0.71 2.73; N 2.27 2.27 -0.16; N -2.38 2.24 -0.13; N 2.26 -2.40 -0.14; N -2.47 -0.11 2.20; N -0.08 -2.45 2.22; N -0.05 2.25 -2.43; N 2.28 -0.07 -2.41; N -2.37 -2.38 -0.11; N -2.35 -0.07 -2.41; N -0.06 -2.38 -2.41"}, "path": {"about": "Energies here are r²SCAN's with the quicker settings, over form A, which is the lowest with the final ones. These hops can be repeated without end, and each round advances the guest by 1.6 Å along [1 0 1] on average.", "forms": {"A": {"energy, eV": 0.0, "form": "The guest is on a site of N, 0.12 Å from its centre. Empty site: N (3.1 Å from the guest)."}, "B": {"energy, eV": 2.75, "form": "The guest is on a site of N, 0.19 Å from its centre. Empty or shared sites: N (3.0 Å from the guest), N (3.0 Å from the guest). An atom of N (3.3 Å from the guest) lies off the sites, 1.95 Å from an atom of Hf."}}, "hops": [{"from": "A", "to": "B", "in which": "an atom of N moves 1.86 Å", "top, eV": 3.22}, {"from": "B", "to": "A", "in which": "an atom of N moves 1.86 Å", "top, eV": 3.22}, {"from": "A", "to": "A", "in which": "the guest moves 2.95 Å", "top, eV": 2.15}]}, "run_times": ["r²SCAN relaxation of the perfect supercell, in our DFT code (128 atoms): 129 s on 16 vCPUs (AMD EPYC).", "r²SCAN single points at the full cutoff, on the fine mesh with a search for lower electronic states, and on the coarse mesh, in our DFT code, 7 runs (127 to 128 atoms): 53 to 61 s each on one H100.", "single points in PBEsol, RPBE, optB86b-vdW, in our DFT code, 2 runs (127 to 128 atoms): 234 to 553 s each on 8 vCPUs (AMD EPYC, Intel Xeon).", "relaxations of a reference crystal or molecule in each functional, in our DFT code, 8 runs (2 atoms): 7 to 40 s each on 8 vCPUs (AMD EPYC, Intel Xeon).", "a search for forms and paths with the learned potential PET-OMat-S 1.0, which only proposes structures (127 atoms): 645 s on 8 vCPUs (AMD EPYC).", "a stretch of the search for the lowest path, which is many r²SCAN relaxations and elastic bands, in our DFT code (127 atoms): 142 s on one H100.", "single points in PBEsol, RPBE, optB86b-vdW, in our DFT code, 2 runs (127 to 128 atoms): 16 to 37 s each on one H100.", "a search for single sites' forms with the learned potential PET-OMat-S 1.0, which only proposes structures, 2 runs (127 to 128 atoms): 69 to 258 s each on 4 vCPUs (AMD EPYC, Intel Xeon).", "r²SCAN relaxations of one site, in our DFT code, 2 runs (127 to 128 atoms): 124 to 509 s each on 8 vCPUs (AMD EPYC, AMD EPYC 9755)."]}